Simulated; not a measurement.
{"what": "The passage of one HCl molecule from the gas through monolayer h-BN with a 16-atom hole (four rings, fused as in pyrene) whose 10 rim atoms each carry one H.", "series": ["Gases through monolayer h-BN with a 16-atom hole (four rings, fused as in pyrene) whose 10 rim atoms each carry one H (the gas changes)", "HCl through openings in monolayer h-BN (the opening changes)", "HCl through sheets with a 16-atom hole (four rings, fused as in pyrene) whose 10 rim atoms each carry one H (the sheet changes)"], "method": "Plane-wave PAW DFT in VASP 6.6.1, with Gaussian smearing of 0.01 eV, and a correction of the energy for the cell's dipole. Structures, and every value that names no other method, are from r²SCAN+rVV10 on Γ alone, at its own lattice constant. Structures, paths and vibrations are on quicker settings (450 eV, coarser grids and softer datasets), and the values under energies are single points at 500 eV. At each minimum and top the next lower total moment was tried too. So was the next higher, if the free guest and the empty sheet have that much, if moments were opposed, or if the gap for turning a spin was under 1.2 eV. Where a low-lying state had two or more unpaired electrons on separate atoms, one start with those opposed was tried as well. The values of HSE06+D3(BJ), rev-vdW-DF2, RPBE+D3(0) are single points at those structures, from r²SCAN+rVV10's lowest spin state and any of another total within 0.4 eV, and not their own minima or saddles. D3 is added by the library dftd3, with no three-body term. The periodic cell is neutral, with one guest, and the sheet free-standing, with no substrate or field. Spin is collinear, with no spin–orbit coupling. Energies are static, with no zero-point or thermal terms, except where they say so.", "search": "The learned potential PET-MAD-S 1.6 proposed the structures. It relaxed the gas from 36 random places and turns within the sheet, each at a fixed height and within 4.2 Å of the defect's middle, and from ten above it. From 3 of the lowest of those in which the gas and the sheet stayed whole, it pulled the gas out to both sides, which gave 3 whole ways through. r²SCAN+rVV10 followed the lowest from end to end, by our own optimiser: each image was relaxed across the path, with a spring to its proposed place, and the saddles of any highest humps were then converged with no spring. A saddle's order was tested only in the gas's own vibrations. Minima were relaxed in r²SCAN+rVV10 with every atom free and the cell fixed. No way was tried on which the gas comes out in pieces or changes atoms with the sheet, and reactions weren't searched for, so a lower route or minimum may exist.", "lab_check": "This kind missed four of its five marks against measurements, in r²SCAN+rVV10, one of them only for want of two rates. The barriers out of bilayer silica's cage for Ar, Kr and Xe are 1% under, 11% over and 22% over those that we infer from release temperatures on Ru (Zhong et al., Adv. Funct. Mater. 29, 1806583), so their rise from Ar to Xe is 57% too steep. Ten wells on graphene are 19% deeper in all than values scaled from graphite's, and neon's twice as deep. Three wells' heights are within 4%. Of twelve measured limits on rates through perfect sheets, ten are met, and for two we have no rate. We found no measured barrier for a known vacancy, boundary or hole, so those are unchecked.", "known_errors": "The search can miss a lower path or minimum. Eight random cases were searched again, harder and from another seed: seven gave the same within 2 meV, and one a top 16% higher. In cells 1.8 times as large, three cases on graphene and h-BN had tops and wells within 7%. The other functionals are at the main one's lattice constant, so part of their spread is strain. In graphene and h-BN, RPBE gains about 0.8 eV for each Å by which the sheet's bonds lengthen in all, which can be most of a low barrier, and rev-vdW-DF2 a third of that. On the chalcogenides that turns the relaxations' noise into up to 0.01 eV, or all of helium's well. ", "definitions": "Energies count from the free, relaxed gas and the empty sheet, unless they say otherwise. The path runs from above the sheet to below it. A height is that of the gas's centre of mass over the sheet's middle plane, as that lies about the opening. A well is a minimum in which the gas is whole, and none of its atoms lies within 1.2 times their covalent radii's sum of one of the sheet's. A minimum that fails that test counts as bonded, but for a noble gas's. The energy that is simply called the well's is that of the lowest before the path's first hump, or where the faces are alike or, as here, a flat sheet buckles by under 0.3 Å, of any deeper one after its last, whose mirror image would come first. One within the opening is any between the first and last humps, and can lie outside the sheet. The contacts are the shortest, and the tightest for the atoms' covalent radii, and needn't be whole shells. An element's widening is the mean move, away from the gas and within the sheet's plane, of its atom that is nearest to the gas and any up to 0.3 Å further. A tilt is the angle of the line from its Cl to its H from the upward normal.", "empty_sheet": {"cell": "B56N56H10", "lattice_constant_A": 2.498, "faces_are_alike": false, "widest_straight_channel_radius_to_the_nuclei_A": 2.97, "buckling_A": 0.24, "cell_moment_muB": 0, "gap_between_the_cells_levels_at_Γ_eV": {"r²SCAN+rVV10": 5.06, "HSE06+D3(BJ)": 5.79}, "about": "This is the lowest form that was found from starts near the plain cut. One whose atoms have hopped to other sites could be lower.", "largest_move_as_the_opening_relaxed_A": 0.46}, "free_gas": {"bonds_A": ["Cl–H 1.276"], "moment_muB": 0}, "outcome": "In r²SCAN+rVV10 the path's images show no hump of over 0.02 eV, so no saddle was climbed. At the sheet's middle they still lie 0.04 eV over the relaxed well, on the quicker settings, so a gas that has settled there may meet a barrier of about that size.", "energies": {"well_over_the_free_gas_eV": {"r²SCAN+rVV10": -0.257, "HSE06+D3(BJ)": -0.241, "rev-vdW-DF2": -0.244, "RPBE+D3(0)": -0.287}}, "agreement": {"well_over_the_free_gas": "The 4 functionals span 0.046 eV (18% of r²SCAN+rVV10's value), and agree on the sign."}, "well": {"height_A": 0.65, "from_the_axis_A": 0.69, "tilt_degrees": 118, "own_bonds_A": ["Cl–H 1.281"], "closest_contacts_A": ["H to H 2.56", "H to H 2.90", "Cl to H 2.96", "Cl to H 2.98", "Cl to H 2.99", "Cl to H 3.00", "Cl to H 3.19", "Cl to H 3.24"], "bader_charge_e": 0.01, "largest_move_of_a_sheet_atom_A": 0.5, "cell_moment_muB": 0, "gap_between_the_cells_levels_at_Γ_eV": {"r²SCAN+rVV10": 4.98, "HSE06+D3(BJ)": 5.64}}, "path": {"about": "In r²SCAN+rVV10 on the quicker settings, with the smearing's entropy. Here energies count from the first image, in which the gas is already near the sheet, at about -0.05 eV from the free gas. The images include the saddles that were climbed. The others are only roughly relaxed, on springs, and can lie a few per cent over those. Of two humps that mirror each other only one was climbed.", "images_height_A": [3.8, 3.27, 2.72, 2.17, 1.64, 1.14, 0.62, 0.37, 0.12, -0.38, -0.91, -1.1, -1.54, -1.9, -2.29, -2.86, -3.4, -3.93], "images_eV": [0.0, -0.03, -0.07, -0.12, -0.16, -0.19, -0.2, -0.18, -0.17, -0.18, -0.18, -0.17, -0.17, -0.18, -0.18, -0.14, -0.07, -0.01], "images_tilt_degrees": [118, 120, 120, 119, 115, 114, 120, 146, 147, 140, 127, 109, 86, 72, 58, 56, 58, 60]}, "structures": {"about": "Cartesian positions in Å, from r²SCAN+rVV10, of the guest and then of 30 of the sheet's atoms about its way.", "cell": [[19.986, 0.0, 0.0], [-9.993, 17.309, 0.0], [0.0, 0.0, 14.0]], "empty": ["B -3.12 4.69 -0.12", "N -1.87 4.02 -0.13", "B 1.87 -3.99 0.07", "B -0.62 4.70 -0.08", "N 0.62 4.01 -0.06", "N 4.42 -2.55 0.09", "B 4.39 0.38 0.07", "B 3.15 2.53 0.04", "N 4.39 1.81 0.06", "B 1.87 4.68 -0.01", "N 3.13 3.95 0.02", "B -5.62 0.36 -0.08", "N -4.41 -0.39 -0.07", "B -3.12 -3.96 0.03", "N -1.86 -4.69 0.05", "B -4.38 -1.81 -0.02", "N -3.16 -2.55 0.01", "B -4.40 2.54 -0.15", "B -0.61 -3.99 0.06", "N 0.63 -4.70 0.06", "H -0.56 -2.80 0.08", "H -2.29 -2.05 0.00", "H -3.54 0.11 -0.08", "H -3.37 1.94 -0.19", "H -1.87 3.01 -0.14", "H 0.63 3.00 -0.07", "H 2.14 1.89 0.06", "H 3.33 -0.18 0.09", "H 3.55 -2.05 0.09", "H 1.82 -2.79 0.09"], "well": ["Cl -0.65 0.33 0.67", "H 0.43 -0.01 0.06", "B -3.12 4.69 0.23", "N -1.87 4.02 0.32", "B 1.87 -3.99 -0.25", "B -0.62 4.71 0.28", "N 0.62 4.02 0.31", "N 4.42 -2.55 -0.16", "B 4.39 0.38 -0.01", "B 3.15 2.53 0.10", "N 4.39 1.81 0.05", "B 1.87 4.69 0.21", "N 3.13 3.95 0.15", "B -5.62 0.36 0.01", "N -4.41 -0.39 -0.06", "B -3.12 -3.96 -0.15", "N -1.86 -4.69 -0.18", "B -4.38 -1.81 -0.10", "N -3.16 -2.54 -0.14", "B -4.40 2.54 0.17", "B -0.61 -3.99 -0.25", "N 0.63 -4.71 -0.23", "H -0.57 -2.80 -0.32", "H -2.29 -2.04 -0.15", "H -3.53 0.11 -0.07", "H -3.37 1.94 0.24", "H -1.86 3.01 0.36", "H 0.61 3.01 0.36", "H 2.14 1.89 0.10", "H 3.33 -0.18 -0.02", "H 3.55 -2.05 -0.17", "H 1.82 -2.80 -0.31"]}, "run_times": ["r²SCAN+rVV10 relaxations of the perfect sheet's unit in VASP, at eight lattice constants (2 atoms): 412 s on 8 vCPUs (AMD EPYC).", "starting structures, relaxed by the learned potential PET-MAD-S 1.6, 2 runs (122 atoms): 122 to 554 s each on 4 vCPUs (AMD EPYC).", "r²SCAN+rVV10 relaxation in VASP, with any trials of other spin states, 9 runs (122 to 124 atoms): 623 to 11,182 s each on 16 vCPUs (AMD EPYC, Intel Xeon).", "r²SCAN+rVV10 relaxation in VASP, with any trials of other spin states (2 atoms): 515 s on 8 vCPUs (AMD EPYC).", "a search for resting places and paths, by the learned potential PET-MAD-S 1.6 (124 atoms): 1,778 s on 8 vCPUs (Intel Xeon).", "r²SCAN+rVV10 relaxation of one image across its path, in VASP, 18 runs (124 atoms): 419 to 1,001 s each on 16 vCPUs (AMD EPYC, Intel Xeon).", "single points in VASP, with any trials of other spin states, by r²SCAN+rVV10, rev-vdW-DF2, RPBE+D3(0), 2 runs (122 to 124 atoms): 1,895 to 2,032 s each on 16 vCPUs (AMD EPYC, Intel Xeon).", "single points in VASP, with any trials of other spin states, by r²SCAN+rVV10, HSE06+D3(BJ), 2 runs (122 to 124 atoms): 947 to 1,648 s each on 32 vCPUs (AMD EPYC).", "the guest's vibrations by finite differences, in r²SCAN+rVV10, in VASP (2 atoms): 434 s on 8 vCPUs (AMD EPYC).", "single points in VASP, with any trials of other spin states, by r²SCAN+rVV10, rev-vdW-DF2, RPBE+D3(0) (2 atoms): 459 s on 8 vCPUs (AMD EPYC).", "single points in VASP, with any trials of other spin states, by r²SCAN+rVV10, HSE06+D3(BJ) (2 atoms): 356 s on 8 vCPUs (AMD EPYC).", "single points in VASP, with any trials of other spin states, by r²SCAN+rVV10 (2 atoms): 54 s on 8 vCPUs (AMD EPYC)."]}